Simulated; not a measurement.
{"formula": "C13H12Cl2N4OS", "space_group": "P-1", "property": "refractive index and optical absorption", "method": {"name": "r²SCAN+rVV10 by independent particles, moved to HSE06's gap, without excitons, local fields, phonons or spin–orbit coupling", "program": "dft", "known_error": "In our tests on three crystals of molecules or rare-gas atoms the refractive index was 6 to 9% too high, partly because their relaxed cells are denser than the measured ones."}, "notes": ["Local fields, which are strong in a molecule or a molecular ion, would lower the index most along its bonds, and can halve the birefringence, though they hardly changed a carbonate's.", "The onsets rest on HSE06's gap, which is too narrow in such crystals, and leave out excitons, which lower a real edge and so take back much of that error, or reverse it. In our two tests, that gap lay 0.3 and 0.4 eV above the measured edge of absorption.", "Coordinates of k are in the reciprocal axes of the conventional cell.", "The remaining notes are on the crystal's structure and ground state.", "In a crystal of molecules, the gap in r²SCAN+rVV10 was typically 35 to 45% narrower than by G₀W₀ in our tests."], "structure": {"cell": {"a": 8.157, "b": 8.35, "c": 10.716, "alpha": 93.06, "beta": 105.27, "gamma": 101.51}, "sites": [["C", "2i", 0.0068, 0.3289, 0.1775], ["C", "2i", 0.033, 0.8428, 0.8295], ["C", "2i", 0.0539, 0.9559, 0.342], ["C", "2i", 0.1009, 0.5876, 0.9031], ["C", "2i", 0.0964, 0.0769, 0.2506], ["C", "2i", 0.1872, 0.9292, 0.9195], ["C", "2i", 0.2494, 0.6777, 0.995], ["C", "2i", 0.2429, 0.4337, 0.6041], ["C", "2i", 0.2952, 0.8482, 1.0038], ["C", "2i", 0.3696, 0.7266, 0.7012], ["C", "2i", 0.3554, 0.8962, 0.3435], ["C", "2i", 0.3806, 0.5873, 0.6067], ["C", "2i", 0.4494, 0.8924, 0.6769], ["H", "2i", 0.0692, 0.4546, 0.8964], ["H", "2i", 0.0854, 0.0891, 0.6738], ["H", "2i", 0.1121, 0.0163, 0.4416], ["H", "2i", 0.1246, 0.3955, 0.249], ["H", "2i", 0.1144, 0.4641, 0.5798], ["H", "2i", 0.2332, 0.7268, 0.6924], ["H", "2i", 0.2651, 0.3904, 0.7014], ["H", "2i", 0.341, 0.2636, 0.5413], ["H", "2i", 0.3577, 0.6239, 0.5083], ["H", "2i", 0.4119, 0.9167, 0.0753], ["H", "2i", 0.4305, 0.7069, 0.8015], ["H", "2i", 0.511, 0.5614, 0.6334], ["O", "2i", 0.2365, 0.3074, 0.5086], ["N", "2i", 0.2515, 0.1292, 0.2411], ["N", "2i", 0.3685, 0.0076, 0.6341], ["N", "2i", 0.3757, 0.0537, 0.3089], ["N", "2i", 0.4921, 0.1421, 0.6213], ["S", "2i", 0.1494, 0.7787, 0.3261], ["Cl", "2i", 0.243, 0.1422, 0.9346], ["Cl", "2i", 0.3783, 0.5746, 0.1019]], "relaxed_in": "r²SCAN+rVV10", "starting_structure": "a measured one from the Crystallography Open Database"}, "values": {"refractive_index_at_long_wavelengths": 1.81, "electronic_permittivity": 3.28, "refractive_index_at_589_nm": 1.86, "refractive_index_at_589_nm_by_polarisation": {"at 19° from c": 1.62, "at 43° from b": 1.9, "at 43° from a": 2.03}, "birefringence_at_long_wavelengths": 0.357, "birefringence_at_589_nm": 0.41, "abbe_number": 22, "onset_of_direct_absorption_at_1_per_μm_eV": 3.96, "onset_above_band_gap_eV": 0.08, "onset_of_direct_absorption_at_10_per_μm_eV": 4.04, "direct_absorption_at_589_nm_per_μm": 0, "efficiency_of_an_ideal_solar_cell_0.5_μm_thick_by_direct_absorption_percent": 0.1}, "ground_state": {"method": "r²SCAN+rVV10", "program": "dft", "energy_above_hull_meV_per_atom": 348, "magnetic_order": "none"}, "notes_on_the_results": {"notes": ["Every transition is moved up by 0.92 eV, which makes the least direct gap 3.91 eV, as in HSE06. The band gap in HSE06 is 3.88 eV, and without phonons nothing is absorbed between the two.", "The transition across r²SCAN+rVV10's least direct gap, at the zone-boundary point k = (0, 0.5, 0), is forbidden or nearly so: its Kane energy 2|p|²/m is under 0.01 eV. The first transition at that point whose mean Kane energy is 1 eV or more lies 0.34 eV higher.", "Some polarisation reaches 1 per μm at 3.93 eV, and at 4.60 eV all of them do, a spread of 0.67 eV. The first polarisation lies at 43° from b and the last at 14° from c, 71° apart. In between, the strongest absorption falls back to 1.6 per μm, at 4.21 eV.", "Up to 11 eV, the mean ε₂, smoothed by 0.1 eV, has peaks of 2.7 at 4.5 eV, 1.9 at 5.4 eV, 3.1 at 6.6 eV and 1.8 at 7.4 eV.", "The remaining notes are on the crystal's structure and ground state.", "Its volume ends 7% smaller than in the measured structure from which it began. The calculation leaves out thermal and zero-point expansion."]}, "run_times": {"this_property": ["HSE06 single point with band energies (66 atoms, 18 k-points, bands at 7 k-points): 24 s on 32 vCPUs (AMD EPYC).", "r²SCAN+rVV10 single point with independent-particle optics (66 atoms, 30 k-points, 273 bands, k·p interpolation between the k-points): 37 s on 16 vCPUs (AMD EPYC).", "r²SCAN+rVV10 single point with independent-particle optics (66 atoms, 30 k-points, 1 k-point for the optics, 94 empty bands): 92 s on 16 vCPUs (Intel Xeon).", "Together these used 47 vCPU-minutes."]}}